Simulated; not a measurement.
{"formula": "BiSI", "space_group": "Pnma", "property": "relaxed structure and ground state", "method": {"name": "r²SCAN-L", "program": "VASP 6.6.1", "in_general": "The crystal is relaxed with density functional theory in VASP, a plane-wave PAW code, using r²SCAN-L, a meta-GGA functional that takes the density's Laplacian in place of the orbitals' kinetic energy, with spin. DFT starts from a learned potential's guess (PET-MAD or PET-OMat) where that lies near the starting structure, and from the starting structure too where the guess goes far. A few collinear magnetic orders are tried wherever a moment survives, and the relaxation keeps the starting symmetry unless such an order lowers it. All this is at 0 K, for perfectly ordered crystals, without zero-point energy, spin–orbit coupling, a Hubbard U or long-range dispersion forces. VASP gives the energies, forces and stresses, and our own optimiser moves the atoms and the cell, with the stress corrected for the finite cutoff. With moments it converges badly in VASP at these settings. In our tests on 16 small magnets a tenth of its runs failed, and only four crystals had a result after four or more hours on 16 CPUs. Four elements that it doesn't take here converged in it to energies that seem too low by over 0.1 eV per atom, and a compound could do the same.", "caveats": ["Spin–orbit coupling, which is left out, may narrow this gap. In our tests on 266 insulators with bismuth, pooled over methods from PBE and r²SCAN to hybrids and G₀W₀, it took 0.45 eV off the gap in the median, and up to 1.7.", "In our tests this functional took one or more elements, which it isn't run on, to energies that seem too low by over 0.1 eV per atom. A compound could do the same."]}, "values": {"volume_Å3_per_atom": 32.62, "density_g_per_cm3": 6.24, "formation_energy_eV_per_atom": -0.499, "band_gap_eV": 2.03, "least_direct_gap_eV": 2.04, "magnetic_order": "none"}, "structure": {"cell": {"a": 8.747, "b": 4.199, "c": 10.659}, "sites": [["Bi", "4c", 0.1212, 0.25, 0.1234], ["S", "4c", 0.3414, 0.25, 0.4576], ["I", "4c", 0.5144, 0.25, 0.8235]], "relaxed_in": "r²SCAN-L", "starting_structure": "a measured one from the Crystallography Open Database", "before_relaxation": {"space_group": "Pnma", "cell": {"a": 8.46, "b": 4.14, "c": 10.15}, "sites": [["Bi", "4c", 0.13, 0.25, 0.127], ["S", "4c", 0.325, 0.25, 0.46], ["I", "4c", 0.48, 0.25, 0.82]]}}, "measured": ["Measured at an unlisted temperature: a = 8.460 Å, b = 4.140 Å and c = 10.150 Å (Dönges, Zeitschrift für anorganische und allgemeine Chemie 263, 112, 1950; COD 1535800). The relaxed volume is 10.1% larger. In the measured cell, the relaxed fractional coordinates put every atom within 0.30 Å of its measured place. One Bi atom's 2 nearest I in the measured crystal lie at a mean of 3.00 Å, and in the relaxed one the same atoms lie at a mean of 3.22 Å. Either the calculation or the measurement may be at fault, since published coordinates are often much less sure than the cell."], "notes_on_the_results": {"notes": ["Relaxed BiSI: space group Pnma, 12 atoms in the primitive cell, 32.62 Å³ per atom, 6.24 g/cm³", "Neighbours: Bi has 3 S (1 at 2.60 and 2 at 2.76 Å) and 4 I (2 at 3.22 and 2 at 3.86 Å). S has 3 Bi (1 at 2.60 and 2 at 2.76 Å). I has 4 Bi (2 at 3.22 and 2 at 3.86 Å, the nearest two 81° apart). The shortest Bi–Bi distance is 3.98 Å.", "The strongest bonds, judged by their lengths, form chains, and the shortest contact between those is S–I at 3.69 Å.", "DFT ends in this structure both from the starting structure and from a learned potential's guess.", "Formation energy: −0.499 eV per atom, from rhombohedral Bi (space group R-3m), orthorhombic S₈ (space group Fddd) and solid I₂ (space group Cmce).", "Magnetism: no moments survive from a start with parallel spins.", "Band gap (r²SCAN-L): 2.03 eV, indirect, from a point near k = (0.37, 0, 0.02) to a point near k = (0.26, 0, 0.39). At their nearest, the two edges' k-points lie 0.23 Å⁻¹ apart. The least direct gap is 2.04 eV, at a point near k = (0.23, 0, 0.36). Spin–orbit coupling, which is left out, may narrow this gap. In our tests on 266 insulators with bismuth, pooled over methods from PBE and r²SCAN to hybrids and G₀W₀, it took 0.45 eV off the gap in the median, and up to 1.7. Here k is in the reciprocal axes of the conventional cell."]}, "run_times": {"this_calculation": ["VASP, r²SCAN-L single point, 2 runs (12 atoms, 16 k-points, spin-polarised, light settings): 4.1 to 6.1 min each on 4 vCPUs (AMD EPYC).", "The learned potential PET-OMat, finite-difference Hessian to precondition DFT's relaxation, 3 runs (12 atoms): 8 to 9 s each on 4 vCPUs, summing to 25 s.", "VASP, r²SCAN-L relaxation, 3 runs (12 atoms): from 5.9 min (60 k-points, 3 steps) to 17 min (16 k-points, 5 steps) on 16 vCPUs, summing to 29 min.", "VASP, r²SCAN-L single point with band energies (12 atoms, 36 k-points, bands at 161 k-points): 7.2 min on 16 vCPUs (AMD EPYC).", "Together these used 10 vCPU-hours."]}}